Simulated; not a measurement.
{"material": "amorphous In₄₉Sn₃₉Si₁₂ oxide", "nominal_atomic_percent": {"In": 17.79, "O": 63.7, "Si": 4.36, "Sn": 14.16}, "how_its_cells_were_made": "The learned potential PET-MAD-S 1.6 cooled 6 melts of about 101 atoms (starting temperature 3600 to 4000 K) at 78 to 87 K/ps, with its pressure corrected to DFT's, to 45% of their starting temperature, and then to 300 K in a few ps. VASP, in r²SCAN+rVV10 without spin, then relaxed each glass's atoms and volume at 0 K. Springs kept the hot anions from pairing. So fast a quench leaves more disorder than a real glass has, and the composition may really crystallise or unmix.", "cell": "Number 2 of 6. One cell's values scatter about the glass's.", "atoms_in_the_cell": {"In": 18, "O": 65, "Si": 5, "Sn": 14}, "structure": {"method": "A learned potential's quench, last relaxed in r²SCAN+rVV10 by our DFT code.", "cubic_cell_side_angstrom": 10.917, "positions_angstrom": {"In": [[2.38, 2.8, 7.71], [1.63, 0.21, 2.14], [4.95, 9.82, 1.11], [5.95, 3.6, 4.82], [3.35, 8.29, 8.16], [0.32, 5.27, 8.82], [9.39, 0.11, 0.23], [7.29, 0.72, 6.33], [10.4, 3.31, 0.98], [0.35, 6.66, 5.81], [4.19, 0.2, 6.16], [9.94, 1.36, 3.86], [10.52, 8.36, 9.07], [6.35, 3.56, 0.9], [3.11, 2.66, 0.32], [2.52, 0.07, 9.41], [10.18, 8.27, 2.44], [7.11, 8.89, 9.65]], "O": [[5.96, 2.99, 2.85], [5.36, 1.32, 4.88], [9.69, 5.42, 5.16], [1.85, 4.46, 6.71], [0.39, 6.79, 10.33], [3.3, 8.39, 1.46], [8.24, 0.18, 4.46], [2.35, 9.11, 4.72], [5.35, 4.9, 6.35], [6.78, 2.88, 9.81], [3.31, 6.67, 10.5], [0.61, 10.84, 3.96], [1.23, 3.47, 4.06], [1.59, 3.84, 1.08], [1.2, 7.11, 2.27], [10.36, 3.59, 7.84], [3.72, 10.62, 2.57], [5.73, 9.57, 5.71], [3.52, 5.84, 2.43], [5.42, 8.34, 8.16], [2.33, 6.97, 7.04], [1.88, 8.92, 9.57], [4.51, 10.42, 10.07], [7.26, 10.86, 10.43], [8.63, 1.36, 7.93], [9.03, 3.21, 4.0], [4.51, 5.61, 8.52], [10.55, 1.35, 1.87], [10.6, 4.92, 2.33], [3.03, 10.2, 7.49], [7.68, 8.58, 3.91], [2.01, 0.93, 0.29], [3.74, 2.04, 9.19], [8.92, 8.17, 10.55], [1.14, 1.36, 8.44], [3.06, 2.07, 3.04], [10.76, 8.33, 4.52], [7.66, 9.53, 7.59], [7.26, 6.65, 9.31], [2.69, 1.79, 5.77], [5.19, 7.85, 2.83], [6.39, 10.68, 2.54], [4.36, 7.07, 5.07], [10.45, 6.85, 7.68], [10.21, 10.36, 9.25], [10.31, 1.78, 5.88], [6.99, 5.43, 4.01], [4.36, 4.36, 0.01], [0.5, 9.45, 1.16], [8.9, 10.0, 2.14], [8.01, 4.52, 7.67], [6.88, 7.25, 6.37], [5.89, 8.21, 0.27], [8.35, 4.06, 1.42], [7.44, 2.75, 5.95], [1.94, 6.15, 4.5], [9.64, 2.07, 10.41], [5.06, 1.72, 0.76], [9.5, 4.8, 10.13], [8.78, 6.79, 2.06], [3.76, 3.97, 4.67], [6.47, 5.67, 0.89], [0.29, 9.96, 6.5], [2.22, 4.43, 9.36], [5.68, 0.82, 7.64]], "Si": [[3.58, 5.21, 9.77], [7.72, 10.07, 3.28], [2.64, 2.79, 4.46], [0.8, 9.6, 5.0], [6.41, 8.76, 6.92]], "Sn": [[3.1, 7.67, 3.49], [8.66, 3.14, 9.04], [9.28, 3.61, 6.04], [10.48, 0.62, 7.57], [1.6, 5.02, 2.74], [4.97, 1.26, 2.9], [1.68, 7.89, 0.41], [8.33, 6.23, 0.13], [6.44, 5.71, 7.79], [6.28, 7.26, 4.38], [8.81, 5.03, 3.2], [3.39, 5.54, 6.02], [5.67, 1.12, 9.63], [4.81, 6.73, 1.1]]}}, "density": {"method": "The volume that VASP's r²SCAN+rVV10 gave after the learned potential's quench.", "known_error": "It was 4% from the measured density (root mean square) in 45 oxide glasses and dense films.", "g_per_cm3": 6.26}, "thermal_conductivity": {"method": "Calculated by the harmonic theory of Allen and Feldman, in r²SCAN+rVV10 without spin, by our plane-wave PAW DFT code. That relaxed the cell's atoms again at its volume, to 0.003 eV/Å, and found its force constants by perturbation theory, at 500 eV and Γ. They were interpolated to 4×4×4 wavevectors, with the long-ranged forces of the Born charges. A mode's diffusivity sums its couplings to the others by the heat flux, and we gave that sum's delta function a Gaussian's standard deviation of 1.1 meV, which is four spacings of the lower half of the modes. The modes have Bose–Einstein statistics, and the structure is frozen at every temperature. Anharmonicity, the long free paths of sound waves, any electrons' heat and a film's interfaces are left out.", "known_error": "It usually reads low, and it failed its check on films. For about 55 bulk oxide glasses at room temperature, it gave a median 0.8 of the measured value, and 0.65 to 1.1 for eight in ten. About a quarter of those were measured as diffusivities, which we multiplied by our own heat capacities. For 19 oxide and nitride films the median was 0.8 too, but that range was 0.5 to 1.6, and it predicted the changes between one laboratory's films no better than assuming none. In–Zn and In–Ga–Zn oxides read 0.45 to 0.75, and no oxide of Hf or Zr could be checked. Other temperatures are nearly unchecked, and the cold values can be much lower still, as Si₃N₄'s was at 100 K.", "cautions": ["Some of these results are doubtful; see the notes after them."], "at_300_k_w_per_m_k": 0.726, "along_x_y_and_z_at_300_k_w_per_m_k": [0.658, 0.72, 0.8], "by_temperature_w_per_m_k": {"100 K": 0.415, "150 K": 0.54, "200 K": 0.625, "250 K": 0.685, "300 K": 0.726, "400 K": 0.776, "500 K": 0.804, "600 K": 0.82}, "notes_on_the_results": {"cautions": ["In this cell, some interpolated modes away from Γ are imaginary, and are left out."]}}, "dielectric_response": {"method": "Perturbation theory in r²SCAN+rVV10 by our DFT code, on a shifted 2×2×2 mesh, with the ions' part from the harmonic modes at Γ. One soft mode can dominate that part in a cell.", "known_error": "These weren't themselves checked against measurements. In 356 oxide cells both constants were a median 2% above those of a method in VASP, whose static constant erred by about 25% against measured oxides. That one was 1.6 to 1.8 times too high for five of nine films with much La or Zr, and only 0.4 to 0.6 of the four highest measured constants, those of Nb₂O₅, SrTa₂O₆, LaLuO₃ and a bismuth borate.", "electronic_dielectric_constant": 4.09, "static_dielectric_constant": 14.4, "mean_born_charges_e": {"In": 3.33, "O": -2.05, "Si": 3.26, "Sn": 4.08}}, "run_times": ["r²SCAN+rVV10 relaxation, perturbation theory with a field and Allen–Feldman sums in our DFT code (102 atoms): 726 s on 16 vCPUs (AMD EPYC)."]}